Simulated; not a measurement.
{"formula": "Tb3ONSe2", "space_group": "C2/m", "property": "point defect", "of": {"defect": "Tb vacancy", "site": ["Tb", "4i", 0.1943, 0, 0.675]}, "method": {"name": "r²SCAN supercell at one k-point, searched from several starting structures in PBEsol, corrected for its size, and set against HSE06's band edges", "program": "VASP 6.6.1, with our DFT code for the band edges and the permittivity, and pydefect 0.10.1 for the correction"}, "notes": ["Aligned by the mean electrostatic potential, HSE06's valence-band top lies 0.35 eV below r²SCAN's, and its conduction-band bottom 0.13 eV above r²SCAN's, whose gap is 2.45 eV with the supercell's settings. The 4f electrons of Tb are held in the core, so any band edge, level or trapping that they would bring is left out. Unless it is said below, a deep level stays put while those edges move, so its depth changes by that edge's shift.", "At a charge of −1 or above, the vacancy's holes can bond the anions around it in many ways. So further starting structures brought those anions together, or moved one towards the empty site. The most promising new structures, if any, were also relaxed in r²SCAN, and count where it finds them clearly lower. A still lower one isn't ruled out. A real Tb ion may take a hole itself, and turn tetravalent, so a state or level that has holes on other atoms may not be real.", "N₂ and O₂ are taken as no richer than at 1000 K and 1 bar, and all else is at 0 K.", "The remaining notes are on the crystal's structure and ground state.", "Tb is calculated as trivalent, with its 4f electrons held in the core, so their moment and levels are left out. Its PAW file is pslibrary's, regenerated with an added f projector that was set by agreement with VASP.", "Tb's filled 4f level can really lie above the anions' bands, and narrow the gap greatly.", "The gap in r²SCAN is usually too narrow, unless a real 4f level lies inside it."], "caution": "Some of these results are doubtful; see the notes after them.", "values": {"host_band_gap_eV": 2.94, "stable_charges": null, "transition_levels": [{"charges": "+3/+2", "above_valence_band_eV": 0.36, "below_conduction_band_eV": 2.57}, {"charges": "+2/+1", "above_valence_band_eV": 0.39, "below_conduction_band_eV": 2.55}, {"charges": "+1/-1", "above_valence_band_eV": null, "below_conduction_band_eV": null}, {"charges": "-1/-2", "above_valence_band_eV": null, "below_conduction_band_eV": null}, {"charges": "-2/-3", "above_valence_band_eV": 1.44, "below_conduction_band_eV": 1.49}], "formation_energy_with_fermi_level_at_valence_band_top_eV": {"+3": 3.08, "+2": 3.44, "+1": 3.83, "0": 5.21, "-1": null, "-2": 7.56, "-3": 9.0}, "formation_energy_with_fermi_level_in_mid_gap_eV": null, "growth_for_these_energies": {"favours_the_defect": "most", "chemical_potentials_from_elements_at_0_K_eV": {"Tb": -3.0}, "in_equilibrium_with": ["N₂ gas at 1000 K and 1 bar", "solid Tb₄N₂Se₃ from the Materials Project", "solid Tb₃NSe₃ (structure by analogy)"]}, "opposite_growth": {"chemical_potentials_from_elements_at_0_K_eV": {"Tb": -1.13}, "in_equilibrium_with": ["solid Tb₄N₂Se₃ from the Materials Project", "solid TbN from the Materials Project", "solid Tb₅Se₆ from Alexandria"], "adds_to_formation_energy_eV": 1.87}, "unpaired_electrons_outside_4f_shells": {"+3": 0, "+2": 1, "+1": 0, "-1": 0, "-2": 1, "-3": 0}, "capture_of_a_carrier": {"charge_before": -2, "captures": "electron", "zero_phonon_line_eV": 1.49, "relaxation_energy_eV": 0.64, "mean_phonon_energy_meV": 39, "huang_rhys_factor": 16.5, "classical_barrier_to_nonradiative_capture_eV": 0.28, "emission_peak_if_radiative_eV": 0.85, "emission_width_at_300_K_eV": 0.47}}, "structure": {"cell": {"a": 15.548, "b": 3.914, "c": 9.753, "beta": 98.17}, "sites": [["Tb", "4i", 0.0476, 0, 0.2586], ["Tb", "4i", 0.1943, 0, 0.675], ["Tb", "4i", 0.3926, 0, 0.0555], ["O", "4i", 0.4627, 0, 0.8623], ["N", "4i", 0.0952, 0, 0.811], ["Se", "4i", 0.2141, 0, 0.1497], ["Se", "4i", 0.3702, 0, 0.5289]], "relaxed_in": "r²SCAN", "starting_structure": "a calculated one from the Materials Project"}, "ground_state": {"method": "r²SCAN", "program": "our DFT code", "energy_above_hull_meV_per_atom": 2, "magnetic_order_without_4f_moments": "none"}, "notes_on_the_results": {"notes": ["Charges from +3 to −3 were calculated, in a supercell of 56 atoms whose images lie 9.7 Å apart. There, at one mean-value k-point, away from Γ, VASP relaxed 35 defect structures with PBEsol, and then, with r²SCAN, the best at each charge that the defect held. A relaxation stops, often at its first step in the second functional, once it is predicted to gain under 4 meV more in the first or 8 meV in the second, and that gain is counted. One that runs out of steps may have up to 50 meV left. The size correction (after Kumagai and Oba) uses a static permittivity of 13.0 to 16.6 by axis. Of three sites it is on the one that is lowest at a charge of −3, by 0.64 and 1.51 eV in PBEsol. Its other charges were started only there, and on another site its levels may differ.", "At a charge of −3, its nearest N (at first 2.17 Å away) moves about 0.4 Å outwards. At a charge of −2, with one unpaired electron and 71% of the atoms' spin on one N, its nearest N (at first 2.17 Å away) moves about 0.25 Å outwards. At a charge of +1, one Se atom nearby moves 2.4 Å, into the empty site, and then has 1 N at 1.81 Å and 1 Se at 2.67 Å. At a charge of +2, with one unpaired electron and 78% of the atoms' spin on two Se and one N, one Se atom nearby moves 2.7 Å, into the empty site, and then has 1 N at 1.75 Å. At a charge of +3, one Se atom nearby moves 3.1 Å, into the empty site, and then has 1 N at 1.72 Å and 1 Se at 2.50 Å.", "At a charge of −1 it or the atoms near it can rearrange, but the best such structure that was found misses being stable by 0.42 eV where it comes nearest: one Se atom nearby moves 2.0 Å, and then has 1 N at 1.94 Å.", "The competing phases have Tb only as trivalent, so a real phase with another valence could raise the defect's least cost. These energies put the crystal 2 meV per atom above its competing phases of other formulas, which is within the functional's error, so it is taken as level with them, which narrows the chemical potentials' range or fixes them.", "At a charge of −2 the defect can capture an electron from the conduction-band bottom, which frees 1.49 eV. The atoms then move, by 2.4 amu^½ Å in mass-weighted distance, and give 0.64 eV to phonons, so the emission peaks at 0.85 eV. Of that relaxation, 0.14 eV is the correction for the cell's size, mostly for the ions' polarisation beyond it. The motion and its forces are only those within the cell. By the forces that set off that motion, the phonons' mean energy is 39 meV, and so the Huang–Rhys factor is 17. That makes the band 0.37 eV wide at half its height in the cold, and 0.47 eV at 300 K. The two states' parabolas cross 0.28 eV up, which is the classical barrier to capture without light. Any error in HSE06's gap passes into these energies. Stiff modes rule the phonons' mean energy, so the Huang–Rhys factor is a lower bound. In our tests in GaN, this method's emission peaks were 0.15 to 0.9 eV too low.", "The closed shell at a charge of −1 came out unstable beside a stable open one, from whose structure it wasn't started. So a lower form or spin of it may have been missed, and its energy and levels aren't settled. That charge may be the lowest in mid-gap, so the energy there isn't settled.", "These numbers aren't settled, and are only for information. The charges that came out stable are +3, +2, +1, −2 and −3. With the Fermi level at the valence-band top, the formation energy came out at 6.73 eV at a charge of −1. Counted from the valence-band top, the runs put the level (+1/−2) at 1.25 eV. In mid-gap the formation energy came out at 4.60 eV.", "The size correction reaches 1.7 eV, so the energy at a charge of −3 is less sure. The charge +2 is stable by only 0.01 eV, which is within this method's error, so it may not be stable at all. Only the nearest neighbours are listed, so longer bonds may be left out. HSE06 often makes so wide a gap too narrow, by a few tenths of an eV or, in the widest, by over 2 eV, so levels may lie further from one edge or both than is given, and one just inside the true gap may be missed. The edges' error also passes into the formation energies of charged states, and of those with a shallow or localised carrier."], "on_the_method": {"known_error": "This sort of defect wasn't checked systematically, but donors' levels deeper than 0.1 eV were 0.4 eV from measured ones on average, and anion vacancies' 0.6 eV; formation energies were 0.5 eV off for Schottky and Frenkel pairs, nearly all in halides, and a like calculation of neutral oxygen vacancies was 0.8 eV off."}}, "run_times": {"this_property": ["Our DFT code, r²SCAN single point (14 atoms, 36 k-points): 11 s on 4 vCPUs (AMD EPYC).", "Our DFT code, HSE06 single point with band energies (14 atoms, 36 k-points, bands at 2 k-points): 2.6 min on 16 vCPUs (AMD EPYC).", "Our DFT code, r²SCAN single point with band energies (14 atoms, 81 k-points, bands at 4 k-points): 24 s on 4 vCPUs (AMD EPYC).", "Our DFT code, r²SCAN DFPT Γ-point phonons, permittivity and Born charges with their ground state (14 atoms, 60 k-points, 768-point k-mesh for the field's response in a reduced basis): 24 min on 16 vCPUs (AMD EPYC).", "pydefect, finite-size charge corrections, 43 runs: 2 to 3 s each on 4 vCPUs (Intel Xeon), summing to 88 s.", "Its runs, timed or not, include those on the perfect crystal, and any on an element, but not those behind its hull of competing phases."]}}